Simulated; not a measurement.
{"formula": "SrNiBi3", "space_group": "Pmn2_1", "property": "plasma frequency and Fermi velocity", "method": {"name": "r²SCAN+rVV10", "program": "The DFT code and BoltzTraP2 26.3.1", "known_error": "In our tests on 28 metals, its plasma frequencies missed the measured ones by 13% in the median and were mostly too high, most of all in the magnets Fe and FeSn, at 1.7 and 2.6 times the measured."}, "notes": ["BoltzTraP2 interpolated the bands from 896 irreducible k-points. The sums over the Fermi surface are at 300 K, without spin–orbit coupling. The plasma frequency is Drude's, unscreened. All electrons are taken to have one mean free path λ, which isn't calculated. Correlations that make electrons heavier are left out."], "structure": {"cell": {"a": 6.941, "b": 6.379, "c": 6.279}, "sites": [["Sr", "2a", 0, 0.1437, 0], ["Ni", "2a", 0, 0.5984, 0.2535], ["Bi", "2a", 0, 0.8857, 0.5398], ["Bi", "4b", 0.2443, 0.3452, 0.453]], "relaxed_in": "r²SCAN+rVV10", "starting_structure": "a calculated one from the Alexandria database"}, "values": {"plasma_frequency_eV": 3.59, "rms_fermi_velocity_1e5_m_per_s": 5.11, "resistivity_times_mean_free_path_1e-16_ohm_m2": 21.5, "lowest_plasma_frequency_eV": 3.32, "highest_plasma_frequency_eV": 3.8, "resistivity_times_mean_free_path_along_best_axis_1e-16_ohm_m2": 18.7, "resistivity_times_mean_free_path_along_worst_axis_1e-16_ohm_m2": 24.9}, "ground_state": {"method": "r²SCAN+rVV10", "program": "dft", "energy_above_hull_meV_per_atom": 79, "magnetic_order": "none"}, "notes_on_the_results": {"notes": ["The plasma frequency is 3.80 eV along a, 3.64 along c and 3.32 along b, with a root mean square of 3.59. On their own k-mesh, these sums have 0.53 states per eV and atom at the Fermi level.", "The resistivity times λ is 18.7 × 10⁻¹⁶ Ω m² along a, 21.9 along c and 24.9 along b, with a harmonic mean of 21.5."]}, "run_times": {"this_property": ["r²SCAN+rVV10 single point with band energies, 7 runs (10 atoms, 180 k-points): from 16 s (bands at 63 k-points) to 48 s (bands at 896 k-points) on 16 vCPUs (AMD EPYC), summing to 3.9 min.", "BoltzTraP2, band interpolation and Boltzmann transport, 4 runs (10 atoms, 6 bands): from 5 s (63 irreducible k-points) to 9 s (896 irreducible k-points) on 4 vCPUs (AMD EPYC), summing to 25 s.", "Together these used 64 vCPU-minutes."]}}